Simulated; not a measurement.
{"formula": "Cs2BiInCl6", "space_group": "P2_1/c", "property": "relaxed structure and formation energy", "method": {"name": "r²SCAN+rVV10", "program": "dft"}, "notes": ["A learned potential took the relaxation's first steps, and DFT finished it. No distortion of lower symmetry was looked for, except any that an order of spins or orbitals brings, so the crystal may be unstable against one.", "The values with spin–orbit coupling rest on a further run, with no atom moved. All the others leave it out. In our tests on four compounds of Pb, formation energies lay 0.12 eV per atom below measured enthalpies on average without the coupling, and 0.03 below with it.", "The hull is built from a list of measured and predicted phases of these elements, in the same method. Most of those were relaxed by a learned potential and then loosely by DFT, which in a few left the potential's cell as it was.", "Without spin–orbit coupling, which lowers free atoms of Tl, Pb, Bi and Po, the cohesive energy is too high.", "A label such as Cl1 counts that element's sites, in the structure's order.", "The formation energy is relative to bcc Cs, rhombohedral Bi, fcc In and Cl₂ molecules.", "Without spin–orbit coupling, the gap in r²SCAN+rVV10 of a compound of Pb, Bi or Po can be far wider than the real one, as it is in PbTe and Bi₂Te₃.", "With spin–orbit coupling a gap in r²SCAN+rVV10 is usually too narrow, so it needn't be nearer the real one than the gap without."], "structure": {"cell": {"a": 7.581, "b": 8.136, "c": 13.52, "beta": 123.65}, "sites": [["Cs", "4e", 0.2705, 0.0631, 0.748], ["Bi", "2a", 0, 0, 0], ["In", "2d", 0.5, 0, 0.5], ["Cl", "4e", 0.1792, 0.0083, 0.2382], ["Cl", "4e", 0.2147, 0.7168, 0.0308], ["Cl", "4e", 0.3268, 0.1837, 0.0315]], "relaxed_in": "r²SCAN+rVV10", "before_relaxation": {"source": "a calculated one from the Alexandria database", "space_group": "P2_1/c", "cell": {"a": 7.96, "b": 8.22, "c": 13.921, "beta": 124.86}, "sites": [["Cs", "4e", 0.2642, 0.0536, 0.7497], ["Bi", "2a", 0, 0, 0], ["In", "2d", 0.5, 0, 0.5], ["Cl", "4e", 0.1639, 0.0165, 0.2345], ["Cl", "4e", 0.2267, 0.7255, 0.0374], ["Cl", "4e", 0.3139, 0.1916, 0.0364]]}}, "values": {"formation_energy_eV_per_atom": -1.683, "energy_above_hull_meV_per_atom": 96, "cohesive_energy_eV_per_atom": 3.15, "band_gap_eV": 1.67, "gap_is_direct": true, "least_direct_gap_eV": 1.67, "density_g_per_cm3": 3.84, "volume_Å3_per_atom": 34.7, "magnetic_order": "none", "formation_energy_with_spin_orbit_eV_per_atom": -1.642, "band_gap_with_spin_orbit_eV": 0.7, "least_direct_gap_with_spin_orbit_eV": 0.7, "dimensions_of_bonding": 3, "is_polar": false, "nearest_neighbours_Å": {"Bi–Cl": 2.71, "In–Cl": 2.98, "Cs–Cl": 3.49}, "neighbours": {"Cs": "9 Cl at 3.49 to 4.11 Å [1 more Cl at 4.69 Å]", "Bi": "6 Cl (2 at 2.71 and 4 at 2.72 Å) [BiCl₆ octahedron]", "In": "6 Cl (2 at 2.98, 2 at 2.99 and 2 at 3.02 Å) [InCl₆ octahedron, angles 86 to 94°]", "Cl1": "1 Bi at 2.71 Å, 1 In at 2.98 Å (Bi–Cl–In 162°) and 3 Cs (1 at 3.54, 1 at 3.56 and 1 at 4.11 Å)", "Cl2": "1 Bi at 2.72 Å, 1 In at 2.99 Å (Bi–Cl–In 154°) and 3 Cs (1 at 3.55, 1 at 3.73 and 1 at 3.80 Å)", "Cl3": "1 Bi at 2.72 Å, 1 In at 3.02 Å (Bi–Cl–In 151°) and 3 Cs (1 at 3.49, 1 at 3.74 and 1 at 3.79 Å)"}, "lowest_mixture_of_other_formulas": [{"formula": "Cs3In2Cl9", "space_group": "R-3c", "share_of_atoms": 0.7, "formation_energy_eV_per_atom": -1.942, "structure_is_from": "the Materials Project"}, {"formula": "Cs3Bi2Cl9", "space_group": "Pnma", "share_of_atoms": 0.233, "formation_energy_eV_per_atom": -1.798, "structure_is_from": "the Materials Project"}, {"formula": "Bi", "share_of_atoms": 0.067}], "energy_above_that_mixture_meV_per_atom": 96}, "notes_on_the_results": {"notes": ["Through its 6 Cl, Bi shares corners with 6 In. Through its 6 Cl, In shares corners with 6 Bi. That count leaves out Cs.", "Another structure of this formula, one from the Materials Project in space group Fm-3m, lies 11 meV per atom above the crystal.", "No moments survive from a start with parallel spins.", "The band gap is direct, at Γ."], "on_the_method": {"known_error": "On compounds with a large volume per atom in our tests, it missed measured formation enthalpies by 0.06 eV per atom and volumes by 1.7% on average. Its competing phases and elements may have used any of our builds. Put on one zero, their energies agreed within 0.13 meV per atom in nine of ten, but about one magnetic run in fifty ended in another state."}}, "run_times": {"relaxation_and_ground_state": ["The learned potential PET-MAD, first guess at the structure, which DFT may not use (20 atoms): 20 s on 4 vCPUs (Intel Xeon).", "r²SCAN+rVV10 single point (20 atoms, 18 k-points, spin-polarised): 17 s on 16 vCPUs (Intel Xeon).", "r²SCAN+rVV10 single point (20 atoms, 12 k-points): 10 s on 4 vCPUs (Intel Xeon).", "r²SCAN+rVV10 relaxation, 2 runs (20 atoms): 14 s (18 k-points, 7 steps) and 26 s (60 k-points, 4 steps) on 16 vCPUs (Intel Xeon).", "r²SCAN+rVV10 single point with band energies, 2 runs (20 atoms, 18 k-points): 10 s (bands at 11 k-points) and 23 s (bands at 46 k-points) on 16 vCPUs (Intel Xeon).", "r²SCAN+rVV10+SOC single point with band energies, 2 runs (20 atoms, 12 k-points): 21 s (bands at 12 k-points) and 31 s (with a search for the band edges over many further k-points) on 16 vCPUs (Intel Xeon).", "Together these used 40 vCPU-minutes."]}}